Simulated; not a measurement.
{"formula": "MgGaAlTe4", "space_group": "I-4", "property": "lattice thermal conductivity", "of": {"temperature_K": 600}, "method": {"name": "the phonons' Boltzmann equation with three-phonon, four-phonon and isotope scattering, and wave-like tunnelling between branches, on forces from r²SCAN+rVV10", "program": "The DFT code, phono3py 4.13 and FourPhonon 1.3, with our own scripts for the force constants", "known_error": "In our test of r²SCAN near 300 K on 44 crystals that are bonded in three dimensions, it lay typically 13% above single crystals' measured values and 50% above polycrystals', and one in ten was off by a factor of 2."}, "notes": ["Ga and Al are ordered here on sites with like surroundings, over which a real sample may mix them at random. The conductivity is the ordered model's. Scattering by disorder is left out, so the disordered alloy's may be several times lower, above all where it mixes unlike masses.", "The conductivity is a mean over directions, for the perfect lattice as it is at 0 K, whether or not that survives to this temperature.", "The force constants were fitted to the forces in 206 randomly displaced supercells, with Born charges found by perturbation theory with r²SCAN.", "The strongest bonds set the cubic forces' share, which says little of a loosely held atom.", "The carriers' medians are weighted by the heat that each mode carries, and that of the free path needn't be the product of the other two. These medians follow whichever modes still carry the heat, so more scattering can raise them.", "Branches are counted from the lowest at each wavevector.", "The phonons' mesh has 1,694 wavevectors, and a listed mode's share of the heat is that of all its equivalent wavevectors together. The modes nearest Γ also stand for the longer waves that the mesh misses, so their shares, and those of the lowest frequencies, depend on the mesh. The four-phonon rates are sampled at random, so the lifetime and share of a mode that is scattered mostly that way can be far off.", "Tunnelling between branches is in the conductivity, and is left out of the shares of the heat and of the medians.", "Wavevectors q are in the reciprocal axes of the conventional cell.", "The values leave out spin–orbit coupling.", "The remaining notes are on the crystal's structure and ground state.", "The gap in r²SCAN+rVV10 is typically 20 to 30% too narrow, by our tests.", "With spin–orbit coupling a gap in r²SCAN+rVV10 is usually too narrow, so it needn't be nearer the real one than the gap without."], "values": {"conductivity_W_per_m_K": 2.0, "conductivity_by_axis_W_per_m_K": {"a": 1.8, "b": 1.8, "c": 2.5}, "isotopically_pure_conductivity_W_per_m_K": 2.1, "conductivity_in_100_nm_grains_W_per_m_K": 1.4, "conductivity_by_axis_within_one_100_nm_grain_W_per_m_K": {"a": 1.2, "b": 1.2, "c": 1.7}, "frequency_below_which_heat_is_carried_in_100_nm_grains_cm-1": {"50%": 37, "90%": 80}, "percent_of_heat_by_the_lowest_three_branches_in_100_nm_grains": 71, "lattice_thermal_diffusivity_mm2_per_s": 1.6, "isochoric_heat_capacity_MJ_per_m3_K": 1.27, "heat_carriers": {"median_free_path_nm": 33, "median_speed_km_per_s": 1.8, "median_lifetime_ps": 18, "percent_of_heat_capacity_that_carries_half_the_heat": 1.3}, "frequency_below_which_heat_is_carried_cm-1": {"50%": 32, "90%": 75}, "percent_of_heat_by_frequency_cm-1": {"0 to 10": 7, "10 to 20": 20, "20 to 30": 21, "30 to 40": 22, "40 to 50": 9, "50 to 60": 4, "60 to 70": 5, "70 to 80": 7, "80 to 90": 3, "over 90": 4}, "percent_of_heat_by_branch": {"1": 32, "2": 27, "3": 20, "4": 2, "5": 2, "6": 4, "7 to 21": 13}, "modes_that_carry_the_most_heat": [{"branch": 3, "at": "q = (1/11, 0, 0)", "equivalent_wavevectors": 4, "frequency_cm-1": 15, "speed_km_per_s": 3.0, "lifetime_ps": 67, "percent_of_heat": 2.7}, {"branch": 3, "at": "q = (1/11, 0, 1/7)", "equivalent_wavevectors": 8, "frequency_cm-1": 23, "speed_km_per_s": 3.4, "lifetime_ps": 29, "percent_of_heat": 2.4}, {"branch": 1, "at": "q = (1/11, 0, 0)", "equivalent_wavevectors": 4, "frequency_cm-1": 9, "speed_km_per_s": 2.0, "lifetime_ps": 140, "percent_of_heat": 2.3}, {"branch": 2, "at": "q = (1/11, 0, 1/7)", "equivalent_wavevectors": 8, "frequency_cm-1": 14, "speed_km_per_s": 2.2, "lifetime_ps": 66, "percent_of_heat": 2.3}, {"branch": 1, "at": "q = (1/11, 0, 1/7)", "equivalent_wavevectors": 8, "frequency_cm-1": 9, "speed_km_per_s": 1.5, "lifetime_ps": 130, "percent_of_heat": 2.1}, {"branch": 2, "at": "q = (1/11, 0, 0)", "equivalent_wavevectors": 4, "frequency_cm-1": 11, "speed_km_per_s": 2.3, "lifetime_ps": 90, "percent_of_heat": 2.1}, {"branch": 1, "at": "q = (1/11, 1/11, 1/7)", "equivalent_wavevectors": 8, "frequency_cm-1": 13, "speed_km_per_s": 2.0, "lifetime_ps": 77, "percent_of_heat": 2.0}, {"branch": 3, "at": "q = (0, 0, 1/7)", "equivalent_wavevectors": 2, "frequency_cm-1": 13, "speed_km_per_s": 3.2, "lifetime_ps": 95, "percent_of_heat": 1.6}], "heat_capacity_weighted_anharmonic_linewidth_percent_of_frequency": 2.3, "that_linewidth_without_four_phonon_scattering_percent": 1.1, "cubic_forces_at_classical_thermal_displacements_percent_of_harmonic": 27, "four_phonon_percent_of_heat_carrying_phonons_scattering": 15, "tunnelling_percent_of_conductivity": 3}, "structure": {"cell": {"a": 6.183, "c": 11.766}, "sites": [["Mg", "2a", 0, 0, 0], ["Ga", "2c", 0, 0.5, 0.25], ["Al", "2b", 0, 0, 0.5], ["Te", "8g", 0.2291, 0.2472, 0.6358]], "relaxed_in": "r²SCAN+rVV10", "starting_structure": "a calculated one from the Open Quantum Materials Database"}, "ground_state": {"method": "r²SCAN+rVV10", "program": "dft", "energy_above_hull_meV_per_atom": 2, "magnetic_order": "none"}, "notes_on_the_results": {"notes": ["The conductivity would be 21% higher without four-phonon scattering, and 1% lower in the relaxation-time approximation.", "Our own correction for the longest sound waves, which phono3py's mesh samples poorly, gives 9% of the conductivity.", "The grains' walls are taken to scatter every phonon. The conductivity in grains includes 0.07 W/(m K) of tunnelling, which was calculated again with the walls' scattering added to the modes' widths. The values by axis within one grain include tunnelling.", "Tunnelling isn't calculated again for the mean values without four-phonon scattering and with one isotope of each element, but is held at 0.07 W/(m K).", "By the fitted force constants, the lowest optical mode at Γ is 60 cm⁻¹, with 86% of its kinetic energy on Te; and the lowest mode of the waves that double the cell, at q = (1/2, 1/2, 0), is 36 cm⁻¹, with 76% of its kinetic energy on Te and 16% on Ga. Under 40 cm⁻¹ the fit can be off by tens of cm⁻¹, and can hide a weak instability. A mode can be low because its atoms are heavy, so these shares needn't show which atom is held most loosely.", "A separate calculation of its harmonic spectrum, by frozen waves, found no imaginary mode at its own wavevectors."]}, "run_times": {"this_property": ["Drawing of randomly displaced supercells: 2 s on 4 vCPUs (AMD EPYC).", "r²SCAN+rVV10 single point, 156 runs: from 6 s (28 atoms, 2×2×2 k-mesh) to 16 s (35 atoms, 9 k-points) on 16 vCPUs, summing to 25 min.", "r²SCAN+rVV10 single point, 54 runs (21 atoms): from 14 s (9 k-points) to 21 s (12 k-points) on 4 vCPUs (AMD EPYC), summing to 15 min.", "r²SCAN DFPT permittivity and Born charges with their ground state (7 atoms, 75 k-points, 7×7×7 k-mesh for the density and further k-points of its own for the field's response): 69 s on 16 vCPUs (Intel Xeon).", "phono3py and FourPhonon, phonon Boltzmann transport with three-phonon scattering and randomly sampled four-phonon processes, after a fit of force constants to given forces (7 atoms, 1,694 three-phonon q-points): 5.0 min on 16 vCPUs (Intel Xeon).", "Together these used 9.4 vCPU-hours."]}}